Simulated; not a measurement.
{"formula": "AgFe2S3", "space_group": "P2_1/c", "property": "Bader charges", "method": {"name": "r²SCAN, with Bader's analysis of the density", "program": "our DFT code", "known_error": "In our tests on over 100 crystals, our DFT code's and VASP's mean charges of an element differed by 0.01 e in the median, and by about 0.3 e at most, in perchlorates, where our DFT code's match a calculation with all the electrons."}, "notes": ["Sites are numbered by element in the order of the structure's list, and are given only where an element's atoms differ by 0.05 e or more.", "A Bader charge is not an oxidation state: in a salt it's usually smaller, and in an alloy it also counts how the atoms share the space.", "Our own script averages the atoms' charges, and gives any maximum of the density on a bond between two like atoms of a non-metal or metalloid to those atoms.", "The remaining notes are on the crystal's structure and ground state.", "r²SCAN's large moments can open a gap in a chalcogenide or pnictide of Fe, Co or Ni that is really a metal, as FeSe is, though a real gap may also be over twice as wide.", "r²SCAN can choose the wrong magnetic order, or give one to a crystal that really has none."], "structure": {"cell": {"a": 6.657, "b": 6.54, "c": 13.226, "beta": 120.6}, "sites": [["Ag", "4e", 0.1616, 0.114, 0.3299], ["Fe", "4e", 0.1771, 0.6233, 0.5045], ["Fe", "4e", 0.5037, 0.6286, 0.3326], ["S", "4e", 0.1543, 0.2275, 0.0047], ["S", "4e", 0.206, 0.7336, 0.3521], ["S", "4e", 0.4963, 0.7213, 0.6768]], "relaxed_in": "r²SCAN", "starting_structure": "a measured one from the Crystallography Open Database"}, "values": {"mean_charges_e": {"Ag": 0.49, "Fe": 1.09, "S": -0.89}, "charges_of_unlike_sites_e": {"S1": -0.89, "S2": -0.86, "S3": -0.92}, "mean_basin_volumes_Å3": {"Ag": 21.5, "Fe": 12.1, "S": 26.1}}, "ground_state": {"method": "r²SCAN", "program": "our DFT code", "energy_above_hull_meV_per_atom": 0, "magnetic_order": "antiferromagnetic"}, "run_times": {"this_property": ["Our DFT code, r²SCAN single point with Bader charges (24 atoms, 72 k-points, spin-polarised): 1.9 min on 16 vCPUs (AMD EPYC)."]}}